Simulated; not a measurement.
{"formula": "CsNbB2O6", "space_group": "Pmn2_1", "property": "point defect", "of": {"defect": "B vacancy"}, "method": {"name": "HSE06 supercell at one k-point, with the atoms held where r²SCAN left them after a search in PBEsol, and corrected for its size", "program": "VASP 6.6.1, with our DFT code for the band gap and the permittivities, and pydefect 0.10.1 for the correction"}, "notes": ["Charges from +3 to −3 were calculated, in a supercell of 80 atoms whose images lie 11.0 Å apart. There, at one mean-value k-point, away from Γ, VASP relaxed 44 defect structures with PBEsol, and then, with r²SCAN, the best at each charge that the defect held. A relaxation stops, often at its first step in the second functional, once it is predicted to gain under 4 meV more in the first or 8 meV in the second, and that gain is counted. One that runs out of steps may have up to 50 meV left. The size correction (after Kumagai and Oba) uses a static permittivity of 8.4 to 10.6 by axis.", "Each charge's spin was chosen at a k-point that splits degenerate levels, and in PBEsol unless another came close there, so a higher one may be the true one. Only the nearest neighbours are listed, so longer bonds may be left out.", "In such a compound of Nb, HSE06's gap may be too wide as well as too narrow, and the levels' depths err with it.", "The remaining notes are on the crystal's structure and ground state.", "In a wide-gap oxide of Ti, V, Nb, Ta, Mo or W, the gap in r²SCAN is typically 0 to 15% below the measured edge of absorption, by our tests."], "caution": "Some of these results are doubtful; see the notes after them.", "structure": {"cell": {"a": 7.579, "b": 3.996, "c": 9.766}, "sites": [["Cs", "2a", 0, 0.0305, 0], ["Nb", "2a", 0, 0.3859, 0.3897], ["B", "4b", 0.1632, 0.5111, 0.678], ["O", "2a", 0, 0.5346, 0.7439], ["O", "2a", 0, 0.937, 0.3889], ["O", "4b", 0.1765, 0.4408, 0.5429], ["O", "4b", 0.191, 0.4346, 0.2551]], "relaxed_in": "r²SCAN", "starting_structure": "a measured one from the Crystallography Open Database"}, "values": {"host_band_gap_eV": 4.82, "stable_charges": [3, 1, -1, -3], "transition_levels": [{"charges": "+3/+1", "above_valence_band_eV": 1.11, "below_conduction_band_eV": 3.71}, {"charges": "+1/-1", "above_valence_band_eV": 2.14, "below_conduction_band_eV": 2.68}, {"charges": "-1/-3", "above_valence_band_eV": 3.35, "below_conduction_band_eV": 1.47}]}, "ground_state": {"method": "r²SCAN", "program": "our DFT code", "energy_above_hull_meV_per_atom": 0, "magnetic_order": "none"}, "notes_on_the_results": {"notes": ["VASP then ran HSE06 on seven of the defect's structures and on the perfect cell, with the atoms held. Those are the states that were stable in r²SCAN or might become so, and the hybrid hasn't tested any other charge. The valence-band top is the perfect cell's highest level, moved by r²SCAN's step from its k-point to the true top, and the gap of 4.8 eV is HSE06's by our DFT code.", "As the Fermi level rises through the gap, the defect's charge goes from +3 to +1, then −1, then −3. (+3/+1) lies 1.11 eV above the valence-band top and 3.71 eV below the conduction-band bottom. It takes more than one electron at once (negative U), and there the charge +2 lies 0.11 eV higher. (+1/−1) lies 2.14 eV above the valence-band top and 2.68 eV below the conduction-band bottom. It takes more than one electron at once (negative U), and there the charge 0 lies 0.34 eV higher. (−1/−3) lies 3.35 eV above the valence-band top and 1.47 eV below the conduction-band bottom. It takes more than one electron at once (negative U), and there the charge −2 lies 0.35 eV higher.", "Counting from the valence-band top, the study from r²SCAN's energies, in the same gap, has (+3/+2) at 0.94 eV; (+2/+1) at 1.18 eV; (+1/−1) at 2.02 eV; (−1/−3) at 3.24 eV.", "At a charge of −3, its 3 nearest O (at first 1.35 to 1.40 Å away) move by 0.3 to 0.6 Å outwards. At a charge of −1, its 3 nearest O (at first 1.35 to 1.40 Å away) move by up to 0.2 Å outwards and 0.1 Å inwards, and two O have formed a bond of 1.45 Å. At a charge of +1, one O atom nearby moves 1.2 Å away from the site, and then has 1 O at 1.49 Å, while one other O atom moves 0.6 Å, and 4 atoms have between them formed 2 O–O bonds of 1.46 to 1.49 Å. At a charge of +3, with two unpaired electrons and 91% of the atoms' spin on four O, one O atom nearby moves 1.2 Å away from the site, and then has 1 O at 1.34 Å, while one other O atom moves 0.7 Å towards the site, and 4 atoms have between them formed 2 O–O bonds of 1.34 Å.", "At a charge of +2, HSE06 leaves a force of 2.1 eV/Å, net of any in the perfect cell, on an atom of a localised state that misses being stable by 0.11 eV, so that state might gain up to some tenths of an eV by relaxing.", "At a charge of +3 and −1 at least one starting structure didn't settle, or rearranged the whole cell, and is left out. At a charge of −1 or above, the vacancy's holes can bond the anions around it in many ways. So further starting structures brought those anions together, or moved one towards the empty site. The most promising new structures, if any, were also relaxed in r²SCAN, and count where it finds them clearly lower. A still lower one isn't ruled out."], "on_the_method": {"known_error": "This sort of defect wasn't checked systematically, but donors' levels deeper than 0.1 eV were 0.3 eV from measured ones on average, and anion vacancies' 0.5 eV."}}, "run_times": {"this_property": ["Our DFT code, r²SCAN single point (20 atoms, 36 k-points): 16 s on 4 vCPUs (Intel Xeon).", "Our DFT code, HSE06 single point with band energies (20 atoms, 20 k-points, bands at 4 k-points): 45 s on 16 vCPUs (AMD EPYC).", "Our DFT code, r²SCAN single point with band energies (20 atoms, 72 k-points, bands at 4 k-points): 23 s on 4 vCPUs (AMD EPYC).", "Our DFT code, r²SCAN DFPT Γ-point phonons, permittivity and Born charges with their ground state (20 atoms, 36 k-points, further k-points of its own for the field's response): 57 s on 16 vCPUs (AMD EPYC).", "pydefect, finite-size charge corrections, 53 runs: 2 to 4 s each on 4 vCPUs (AMD EPYC), summing to 2.1 min.", "Its runs, timed or not, include those on the perfect crystal, and the semilocal search for the defect's structures."]}}